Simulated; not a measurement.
{"material": "amorphous Ge₀.₆Si₀.₄O₂ on GaN", "family": "amorphous insulators on GaN and silicon carbide", "design": {"channel": "GaN", "host": "Ge", "guest": "Si", "share": 0.4, "nitrogen": 0}, "what": "one periodic stack of amorphous Ge₀.₆Si₀.₄O₂ and GaN(0001), with two interfaces", "formula": "Ga120Ge24H18N120O89Si16", "method": "Quenched from the melt with the learned potential PET-MAD, and partly relaxed in r²SCAN with the channel's inner planes held. The barriers use this stack's line-up, HSE06 edges for the channel, and dielectric-dependent PBE0 edges for the vibrating glass. The channel is two mirrored halves, whose backs are capped with hydrogen and face each other across a gap.", "check_against_measurements": {"summary": "Barriers for holes were compared with 18 photoemission values from three groups, mostly of simple oxides on GaN. A change of insulator within one group's values was 0.63 eV off, against 1.03 eV for predicting no change, but among the metal oxides alone it was hardly better than predicting no change. Barriers for electrons failed the same check (1.6 eV off, no better than no change), and oxynitrides, the interface's own dipole and the other properties are unchecked.", "properties": {"barrier for holes": {"bar": "missed, with an error in a change of 0.63 eV, where 0.5 was allowed and predicting no change gives 1.03", "least_change_taken_as_resolved": "0.65 eV"}}, "failed": {"barrier for electrons": "an error in a change of 1.63 eV, against a bar of 0.50 and 1.60 for predicting no change"}}, "known_limit": "Against 12 measured cases on GaN and SiC, ten of this method's conduction edges were within about 0.8 eV, as often high as low. MgO's was about 3 eV too low, and that of an oxide of Al and Ti 1.5 eV too high. So a change in the barrier for electrons between insulators was no better than predicting none.", "caveats": ["By our own rule, a cell is partly crystallised if its cations' strongest Bragg peak is over half a perfect crystal's. Glassy ones have 0.15 to 0.4 of it, and some lie between.", "The hybrid's gaps of these glasses can miss those of real films by about 2 eV either way. Silica's is 9.9 eV against a measured 8.9 (Afanas'ev and Stesmans, 2000), and MgO's barriers on GaN are 2.3 eV for holes and 0.1 for electrons, against a measured 1.2 and 2.8 (Supardan and colleagues, 2019)."], "quench_ps": 13.8, "partly_crystallised": false, "strongest_bragg_peak_of_the_cations": 0.187, "barriers_ev": {"electrons": 0.829, "holes": 3.819}, "r2scan_gap_at_one_k_point_ev": 1.888, "largest_force_left_ev_angstrom": 0.109, "structure_from_learned_potential": {"lattice_angstrom": [[9.567, 5.524, 0.0], [-9.567, 5.524, 0.0], [0.0, 0.0, 48.877]], "sites_fractional": [["Ga", 0.0034, 0.5064, 0.5748], ["Ga", 0.1712, 0.8374, 0.5734], ["Ga", 0.0035, 0.0027, 0.574], ["Ga", 0.1742, 0.3407, 0.5689], ["Ga", 0.335, 0.6703, 0.5736], ["Ga", 0.3369, 0.1713, 0.5739], ["Ga", 0.5038, 0.5038, 0.5727], ["Ga", 0.6713, 0.839, 0.5725], ["Ga", 0.5016, 0.0002, 0.5763], ["Ga", 0.6659, 0.3316, 0.5759], ["Ga", 0.8376, 0.6706, 0.5742], ["Ga", 0.8362, 0.1698, 0.5739], ["N", 0.1693, 0.6697, 0.5599], ["N", 0.3382, 0.0051, 0.5617], ["N", 0.1694, 0.169, 0.5596], ["N", 0.3391, 0.5074, 0.5593], ["N", 0.5035, 0.8366, 0.5607], ["N", 0.5047, 0.3365, 0.5605], ["N", 0.671, 0.6704, 0.5612], ["N", 0.839, 0.0059, 0.5602], ["N", 0.6681, 0.1658, 0.5619], ["N", 0.8315, 0.4989, 0.5615], ["N", 0.0038, 0.8387, 0.5605], ["N", 0.0031, 0.3393, 0.5609], ["Ga", 0.1667, 0.6667, 0.5209], ["Ga", 0.3343, 0.0006, 0.5216], ["Ga", 0.1669, 0.1656, 0.5204], ["Ga", 0.3349, 0.5021, 0.52], ["Ga", 0.5003, 0.8342, 0.5212], ["Ga", 0.5011, 0.3334, 0.5211], ["Ga", 0.6677, 0.6671, 0.5211], ["Ga", 0.8347, 0.0013, 0.5208], ["Ga", 0.6663, 0.1662, 0.5218], ["Ga", 0.8325, 0.4992, 0.5217], ["Ga", 0.0006, 0.8342, 0.521], ["Ga", 0.9994, 0.3344, 0.5208], ["N", 0.0, 0.5, 0.5078], ["N", 0.1667, 0.8333, 0.5078], ["N", 0.0, 0.0, 0.5078], ["N", 0.1667, 0.3333, 0.5078], ["N", 0.3333, 0.6667, 0.5078], ["N", 0.3333, 0.1667, 0.5078], ["N", 0.5, 0.5, 0.5078], ["N", 0.6667, 0.8333, 0.5078], ["N", 0.5, 0.0, 0.5078], ["N", 0.6667, 0.3333, 0.5078], ["N", 0.8333, 0.6667, 0.5078], ["N", 0.8333, 0.1667, 0.5078], ["Ga", 0.0, 0.5, 0.4678], ["Ga", 0.1667, 0.8333, 0.4678], ["Ga", 0.0, 0.0, 0.4678], ["Ga", 0.1667, 0.3333, 0.4678], ["Ga", 0.3333, 0.6667, 0.4678], ["Ga", 0.3333, 0.1667, 0.4678], ["Ga", 0.5, 0.5, 0.4678], ["Ga", 0.6667, 0.8333, 0.4678], ["Ga", 0.5, 0.0, 0.4678], ["Ga", 0.6667, 0.3333, 0.4678], ["Ga", 0.8333, 0.6667, 0.4678], ["Ga", 0.8333, 0.1667, 0.4678], ["N", 0.1667, 0.6667, 0.4547], ["N", 0.3333, 1.0, 0.4547], ["N", 0.1667, 0.1667, 0.4547], ["N", 0.3333, 0.5, 0.4547], ["N", 0.5, 0.8333, 0.4547], ["N", 0.5, 0.3333, 0.4547], ["N", 0.6667, 0.6667, 0.4547], ["N", 0.8333, 1.0, 0.4547], ["N", 0.6667, 0.1667, 0.4547], ["N", 0.8333, 0.5, 0.4547], ["N", 0.0, 0.8333, 0.4547], ["N", 1.0, 0.3333, 0.4547], ["Ga", 0.1667, 0.6667, 0.4146], ["Ga", 0.3333, 1.0, 0.4146], ["Ga", 0.1667, 0.1667, 0.4146], ["Ga", 0.3333, 0.5, 0.4146], ["Ga", 0.5, 0.8333, 0.4146], ["Ga", 0.5, 0.3333, 0.4146], ["Ga", 0.6667, 0.6667, 0.4146], ["Ga", 0.8333, 1.0, 0.4146], ["Ga", 0.6667, 0.1667, 0.4146], ["Ga", 0.8333, 0.5, 0.4146], ["Ga", 0.0, 0.8333, 0.4146], ["Ga", 1.0, 0.3333, 0.4146], ["N", 0.0, 0.5, 0.4015], ["N", 0.1667, 0.8333, 0.4015], ["N", 0.0, 0.0, 0.4015], ["N", 0.1667, 0.3333, 0.4015], ["N", 0.3333, 0.6667, 0.4015], ["N", 0.3333, 0.1667, 0.4015], ["N", 0.5, 0.5, 0.4015], ["N", 0.6667, 0.8333, 0.4015], ["N", 0.5, 0.0, 0.4015], ["N", 0.6667, 0.3333, 0.4015], ["N", 0.8333, 0.6667, 0.4015], ["N", 0.8333, 0.1667, 0.4015], ["Ga", 0.0, 0.5, 0.3615], ["Ga", 0.1667, 0.8333, 0.3615], ["Ga", 0.0, 0.0, 0.3615], ["Ga", 0.1667, 0.3333, 0.3615], ["Ga", 0.3333, 0.6667, 0.3615], ["Ga", 0.3333, 0.1667, 0.3615], ["Ga", 0.5, 0.5, 0.3615], ["Ga", 0.6667, 0.8333, 0.3615], ["Ga", 0.5, 0.0, 0.3615], ["Ga", 0.6667, 0.3333, 0.3615], ["Ga", 0.8333, 0.6667, 0.3615], ["Ga", 0.8333, 0.1667, 0.3615], ["N", 0.1667, 0.6667, 0.3484], ["N", 0.3333, 1.0, 0.3484], ["N", 0.1667, 0.1667, 0.3484], ["N", 0.3333, 0.5, 0.3484], ["N", 0.5, 0.8333, 0.3484], ["N", 0.5, 0.3333, 0.3484], ["N", 0.6667, 0.6667, 0.3484], ["N", 0.8333, 1.0, 0.3484], ["N", 0.6667, 0.1667, 0.3484], ["N", 0.8333, 0.5, 0.3484], ["N", 0.0, 0.8333, 0.3484], ["N", 1.0, 0.3333, 0.3484], ["H", 0.3333, 1.0, 0.3275], ["H", 0.1667, 0.1667, 0.3275], ["H", 0.3333, 0.5, 0.3275], ["H", 0.5, 0.8333, 0.3275], ["H", 0.6667, 0.6667, 0.3275], ["H", 0.6667, 0.1667, 0.3275], ["H", 0.8333, 0.5, 0.3275], ["H", 0.0, 0.8333, 0.3275], ["H", 1.0, 0.3333, 0.3275], ["Ga", 0.9984, 0.5047, 0.001], ["Ga", 0.1706, 0.8347, 0.9983], ["Ga", 0.0001, 0.9994, 0.9984], ["Ga", 0.1627, 0.3298, 0.9973], ["Ga", 0.3334, 0.6712, 0.9989], ["Ga", 0.3353, 0.1722, 0.9986], ["Ga", 0.4995, 0.4997, 0.0058], ["Ga", 0.6662, 0.834, 0.9995], ["Ga", 0.5032, 0.0029, 0.0002], ["Ga", 0.6682, 0.3346, 0.9997], ["Ga", 0.8318, 0.6634, 0.9973], ["Ga", 0.8354, 0.1674, 0.0014], ["N", 0.1679, 0.6687, 0.0137], ["N", 0.3371, 0.0065, 0.0124], ["N", 0.167, 0.1675, 0.0125], ["N", 0.3296, 0.4985, 0.0113], ["N", 0.4994, 0.8338, 0.0136], ["N", 0.5023, 0.3351, 0.0142], ["N", 0.6655, 0.6683, 0.0134], ["N", 0.8346, 0.9997, 0.0136], ["N", 0.6709, 0.1707, 0.0137], ["N", 0.829, 0.5011, 0.0139], ["N", 0.9999, 0.8318, 0.0111], ["N", 0.0004, 0.3371, 0.0127], ["Ga", 0.1671, 0.6677, 0.0529], ["Ga", 0.3338, 0.0009, 0.0523], ["Ga", 0.1667, 0.1667, 0.0522], ["Ga", 0.3309, 0.4997, 0.0528], ["Ga", 0.5, 0.8334, 0.0528], ["Ga", 0.5003, 0.3319, 0.0538], ["Ga", 0.6684, 0.6686, 0.0533], ["Ga", 0.8339, 0.9998, 0.053], ["Ga", 0.6674, 0.1673, 0.0532], ["Ga", 0.8323, 0.5004, 0.053], ["Ga", 0.0002, 0.8331, 0.0517], ["Ga", 0.0002, 0.3341, 0.0527], ["N", 0.0, 0.5, 0.0662], ["N", 0.1667, 0.8333, 0.0662], ["N", 0.0, 0.0, 0.0662], ["N", 0.1667, 0.3333, 0.0662], ["N", 0.3333, 0.6667, 0.0662], ["N", 0.3333, 0.1667, 0.0662], ["N", 0.5, 0.5, 0.0662], ["N", 0.6667, 0.8333, 0.0662], ["N", 0.5, 0.0, 0.0662], ["N", 0.6667, 0.3333, 0.0662], ["N", 0.8333, 0.6667, 0.0662], ["N", 0.8333, 0.1667, 0.0662], ["Ga", 0.0, 0.5, 0.1063], ["Ga", 0.1667, 0.8333, 0.1063], ["Ga", 0.0, 0.0, 0.1063], ["Ga", 0.1667, 0.3333, 0.1063], ["Ga", 0.3333, 0.6667, 0.1063], ["Ga", 0.3333, 0.1667, 0.1063], ["Ga", 0.5, 0.5, 0.1063], ["Ga", 0.6667, 0.8333, 0.1063], ["Ga", 0.5, 0.0, 0.1063], ["Ga", 0.6667, 0.3333, 0.1063], ["Ga", 0.8333, 0.6667, 0.1063], ["Ga", 0.8333, 0.1667, 0.1063], ["N", 0.1667, 0.6667, 0.1194], ["N", 0.3333, 1.0, 0.1194], ["N", 0.1667, 0.1667, 0.1194], ["N", 0.3333, 0.5, 0.1194], ["N", 0.5, 0.8333, 0.1194], ["N", 0.5, 0.3333, 0.1194], ["N", 0.6667, 0.6667, 0.1194], ["N", 0.8333, 1.0, 0.1194], ["N", 0.6667, 0.1667, 0.1194], ["N", 0.8333, 0.5, 0.1194], ["N", 0.0, 0.8333, 0.1194], ["N", 1.0, 0.3333, 0.1194], ["Ga", 0.1667, 0.6667, 0.1594], ["Ga", 0.3333, 1.0, 0.1594], ["Ga", 0.1667, 0.1667, 0.1594], ["Ga", 0.3333, 0.5, 0.1594], ["Ga", 0.5, 0.8333, 0.1594], ["Ga", 0.5, 0.3333, 0.1594], ["Ga", 0.6667, 0.6667, 0.1594], ["Ga", 0.8333, 1.0, 0.1594], ["Ga", 0.6667, 0.1667, 0.1594], ["Ga", 0.8333, 0.5, 0.1594], ["Ga", 0.0, 0.8333, 0.1594], ["Ga", 1.0, 0.3333, 0.1594], ["N", 0.0, 0.5, 0.1725], ["N", 0.1667, 0.8333, 0.1725], ["N", 0.0, 0.0, 0.1725], ["N", 0.1667, 0.3333, 0.1725], ["N", 0.3333, 0.6667, 0.1725], ["N", 0.3333, 0.1667, 0.1725], ["N", 0.5, 0.5, 0.1725], ["N", 0.6667, 0.8333, 0.1725], ["N", 0.5, 0.0, 0.1725], ["N", 0.6667, 0.3333, 0.1725], ["N", 0.8333, 0.6667, 0.1725], ["N", 0.8333, 0.1667, 0.1725], ["Ga", 0.0, 0.5, 0.2125], ["Ga", 0.1667, 0.8333, 0.2125], ["Ga", 0.0, 0.0, 0.2125], ["Ga", 0.1667, 0.3333, 0.2125], ["Ga", 0.3333, 0.6667, 0.2125], ["Ga", 0.3333, 0.1667, 0.2125], ["Ga", 0.5, 0.5, 0.2125], ["Ga", 0.6667, 0.8333, 0.2125], ["Ga", 0.5, 0.0, 0.2125], ["Ga", 0.6667, 0.3333, 0.2125], ["Ga", 0.8333, 0.6667, 0.2125], ["Ga", 0.8333, 0.1667, 0.2125], ["N", 0.1667, 0.6667, 0.2256], ["N", 0.3333, 1.0, 0.2256], ["N", 0.1667, 0.1667, 0.2256], ["N", 0.3333, 0.5, 0.2256], ["N", 0.5, 0.8333, 0.2256], ["N", 0.5, 0.3333, 0.2256], ["N", 0.6667, 0.6667, 0.2256], ["N", 0.8333, 1.0, 0.2256], ["N", 0.6667, 0.1667, 0.2256], ["N", 0.8333, 0.5, 0.2256], ["N", 0.0, 0.8333, 0.2256], ["N", 1.0, 0.3333, 0.2256], ["H", 0.3333, 1.0, 0.2465], ["H", 0.1667, 0.1667, 0.2465], ["H", 0.3333, 0.5, 0.2465], ["H", 0.5, 0.8333, 0.2465], ["H", 0.6667, 0.6667, 0.2465], ["H", 0.6667, 0.1667, 0.2465], ["H", 0.8333, 0.5, 0.2465], ["H", 0.0, 0.8333, 0.2465], ["H", 1.0, 0.3333, 0.2465], ["O", 0.878, 0.1925, 0.6117], ["O", 0.7324, 0.4977, 0.8415], ["O", 0.0049, 0.5384, 0.6115], ["Ge", 0.8164, 0.6381, 0.6588], ["O", 0.9113, 0.1096, 0.8099], ["O", 0.698, 0.4833, 0.6433], ["O", 0.7625, 0.4441, 0.7815], ["O", 0.1339, 0.6563, 0.7077], ["Si", 0.9281, 0.1176, 0.8851], ["O", 0.9935, 0.7771, 0.728], ["O", 0.6798, 0.0165, 0.919], ["O", 0.4755, 0.3004, 0.7174], ["Ge", 0.3956, 0.2487, 0.7499], ["O", 0.9904, 0.1463, 0.9155], ["Si", 0.7532, 0.5862, 0.7779], ["O", 0.2448, 0.9746, 0.8553], ["O", 0.782, 0.5792, 0.6929], ["O", 0.6669, 0.863, 0.9628], ["O", 0.7081, 0.5864, 0.7468], ["O", 0.9526, 0.4795, 0.8692], ["O", 0.4835, 0.1751, 0.7652], ["O", 0.6585, 0.3346, 0.9624], ["O", 0.3372, 0.2056, 0.6105], ["O", 0.8552, 0.2087, 0.8778], ["O", 0.3346, 0.171, 0.8121], ["Si", 0.694, 0.7991, 0.8806], ["O", 0.9925, 0.688, 0.6544], ["Ge", 0.4359, 0.9348, 0.7283], ["O", 0.5557, 0.0287, 0.9643], ["O", 0.2626, 0.5496, 0.6737], ["O", 0.9745, 0.5583, 0.9673], ["Ge", 0.8309, 0.964, 0.7013], ["O", 0.8592, 0.5908, 0.9158], ["O", 0.8375, 0.1384, 0.9611], ["O", 0.5295, 0.8048, 0.6533], ["O", 0.9861, 0.7556, 0.8532], ["O", 0.5332, 0.2414, 0.6653], ["Si", 0.1217, 0.7471, 0.7325], ["Ge", 0.4018, 0.816, 0.6311], ["O", 0.1918, 0.3367, 0.6085], ["Ge", 0.352, 0.3326, 0.8067], ["O", 0.0438, 0.2652, 0.6548], ["O", 0.5128, 0.9464, 0.7605], ["Ge", 0.0485, 0.6972, 0.7922], ["O", 0.9637, 0.3736, 0.7881], ["O", 0.7058, 0.1833, 0.7919], ["O", 0.6362, 0.2764, 0.6119], ["Si", 0.6758, 0.0038, 0.9521], ["O", 0.4815, 0.2385, 0.8596], ["Ge", 0.9723, 0.5456, 0.9325], ["O", 0.1383, 0.6515, 0.9196], ["O", 0.4596, 0.0151, 0.8169], ["Si", 0.3459, 0.3462, 0.6207], ["O", 0.7943, 0.0249, 0.668], ["Ge", 0.6247, 0.5666, 0.8332], ["O", 0.4261, 0.7939, 0.7099], ["O", 0.4901, 0.9725, 0.6135], ["Si", 0.5443, 0.203, 0.887], ["Ge", 0.5109, 0.3045, 0.9439], ["O", 0.8092, 0.2954, 0.7442], ["O", 0.2853, 0.0972, 0.6884], ["Si", 0.0374, 0.1242, 0.83], ["O", 0.4733, 0.488, 0.6096], ["Ge", 0.0057, 0.2435, 0.7864], ["O", 0.3238, 0.3459, 0.6535], ["Ge", 0.3931, 0.0979, 0.8378], ["O", 0.6775, 0.7145, 0.8521], ["Ge", 0.2157, 0.3785, 0.6736], ["O", 0.4665, 0.1921, 0.9153], ["O", 0.7037, 0.3239, 0.8889], ["Si", 0.0188, 0.6853, 0.6214], ["Ge", 0.6921, 0.8468, 0.6422], ["O", 0.7872, 0.3001, 0.6565], ["Ge", 0.9136, 0.5758, 0.8472], ["O", 0.5602, 0.4696, 0.9293], ["O", 0.5507, 0.8076, 0.8808], ["O", 0.8813, 0.6942, 0.6105], ["O", 0.2046, 0.3029, 0.7049], ["O", 0.1626, 0.8175, 0.6105], ["Ge", 0.7295, 0.6167, 0.9307], ["O", 0.0465, 0.987, 0.8266], ["O", 0.7803, 0.6822, 0.9631], ["Si", 0.8586, 0.3469, 0.8894], ["O", 0.9406, 0.2839, 0.7004], ["Ge", 0.8699, 0.2172, 0.668], ["O", 0.5289, 0.0545, 0.8769], ["O", 0.7815, 0.7798, 0.6599], ["O", 0.0017, 0.0265, 0.9616], ["O", 0.0075, 0.022, 0.6974], ["O", 0.3373, 0.6688, 0.6107], ["Si", 0.8067, 0.3291, 0.7768], ["Ge", 0.2673, 0.7646, 0.9426], ["Si", 0.6603, 0.3219, 0.6432], ["O", 0.747, 0.7999, 0.7149], ["O", 0.2938, 0.8048, 0.659], ["O", 0.0526, 0.1748, 0.8609], ["O", 0.7745, 0.0516, 0.7233], ["Ge", 0.5277, 0.929, 0.899], ["O", 0.3792, 0.8739, 0.9172], ["Ge", 0.8145, 0.6876, 0.7203], ["O", 0.3317, 0.6768, 0.9619], ["Si", 0.455, 0.1821, 0.694], ["O", 0.2166, 0.1308, 0.7434], ["O", 0.0246, 0.0389, 0.612], ["Si", 0.9959, 0.1571, 0.9489], ["Si", 0.1071, 0.8878, 0.8368], ["O", 0.104, 0.6629, 0.7614], ["O", 0.6423, 0.5951, 0.7978], ["O", 0.7235, 0.8704, 0.6086], ["O", 0.3611, 0.2408, 0.9636], ["Ge", 0.0284, 0.1909, 0.62], ["O", 0.9052, 0.7186, 0.7846], ["O", 0.0004, 0.5706, 0.8173], ["Si", 0.8811, 0.215, 0.7303], ["O", 0.8296, 0.9555, 0.8766], ["O", 0.7151, 0.7294, 0.9073], ["Ge", 0.2823, 0.7049, 0.6874], ["O", 0.4388, 0.4548, 0.8322], ["O", 0.1576, 0.2678, 0.8084], ["Ge", 0.1767, 0.1314, 0.7088], ["O", 0.2635, 0.8983, 0.734], ["O", 0.3949, 0.3752, 0.7721], ["O", 0.1633, 0.851, 0.8087], ["O", 0.111, 0.3053, 0.9611], ["O", 0.2128, 0.8597, 0.9622], ["O", 0.9227, 0.3782, 0.9197], ["O", 0.5108, 0.0823, 0.707], ["Ge", 0.5292, 0.0717, 0.7845], ["O", 0.9997, 0.213, 0.7512]]}, "structure_after_r2scan": {"lattice_angstrom": [[9.567, 5.524, 0.0], [-9.567, 5.524, 0.0], [0.0, 0.0, 48.877]], "sites_fractional": [["Ga", 0.0003, 0.5024, 0.5747], ["Ga", 0.1659, 0.8325, 0.5747], ["Ga", 0.0013, 0.9984, 0.5739], ["Ga", 0.1703, 0.3371, 0.5697], ["Ga", 0.3304, 0.6676, 0.5726], ["Ga", 0.336, 0.1717, 0.5749], ["Ga", 0.5043, 0.5033, 0.5718], ["Ga", 0.6669, 0.8326, 0.5724], ["Ga", 0.4979, 0.9945, 0.5779], ["Ga", 0.6647, 0.3237, 0.5764], ["Ga", 0.834, 0.6647, 0.5729], ["Ga", 0.8339, 0.1658, 0.5736], ["N", 0.1649, 0.6673, 0.5598], ["N", 0.3349, 0.0029, 0.5632], ["N", 0.1683, 0.1674, 0.5603], ["N", 0.3373, 0.5025, 0.5599], ["N", 0.4998, 0.8333, 0.5607], ["N", 0.5049, 0.3356, 0.5614], ["N", 0.6687, 0.666, 0.5601], ["N", 0.8355, 0.0001, 0.5608], ["N", 0.6644, 0.1586, 0.5618], ["N", 0.8278, 0.4919, 0.5612], ["N", 0.001, 0.8348, 0.5604], ["N", 0.0016, 0.3362, 0.5609], ["Ga", 0.1658, 0.6667, 0.5207], ["Ga", 0.3339, 0.0002, 0.5222], ["Ga", 0.167, 0.1656, 0.5205], ["Ga", 0.3344, 0.5013, 0.52], ["Ga", 0.4999, 0.8344, 0.5211], ["Ga", 0.5015, 0.3333, 0.5212], ["Ga", 0.6675, 0.6667, 0.5203], ["Ga", 0.8341, 0.0004, 0.5209], ["Ga", 0.6655, 0.165, 0.5217], ["Ga", 0.832, 0.4979, 0.5214], ["Ga", 0.0006, 0.8338, 0.5209], ["Ga", 0.9993, 0.3344, 0.5207], ["N", 0.0, 0.5, 0.5078], ["N", 0.1667, 0.8333, 0.5078], ["N", 0.0, 0.0, 0.5078], ["N", 0.1667, 0.3333, 0.5078], ["N", 0.3333, 0.6667, 0.5078], ["N", 0.3333, 0.1667, 0.5078], ["N", 0.5, 0.5, 0.5078], ["N", 0.6667, 0.8333, 0.5078], ["N", 0.5, 0.0, 0.5078], ["N", 0.6667, 0.3333, 0.5078], ["N", 0.8333, 0.6667, 0.5078], ["N", 0.8333, 0.1667, 0.5078], ["Ga", 0.0, 0.5, 0.4678], ["Ga", 0.1667, 0.8333, 0.4678], ["Ga", 0.0, 0.0, 0.4678], ["Ga", 0.1667, 0.3333, 0.4678], ["Ga", 0.3333, 0.6667, 0.4678], ["Ga", 0.3333, 0.1667, 0.4678], ["Ga", 0.5, 0.5, 0.4678], ["Ga", 0.6667, 0.8333, 0.4678], ["Ga", 0.5, 0.0, 0.4678], ["Ga", 0.6667, 0.3333, 0.4678], ["Ga", 0.8333, 0.6667, 0.4678], ["Ga", 0.8333, 0.1667, 0.4678], ["N", 0.1667, 0.6667, 0.4547], ["N", 0.3333, 1.0, 0.4547], ["N", 0.1667, 0.1667, 0.4547], ["N", 0.3333, 0.5, 0.4547], ["N", 0.5, 0.8333, 0.4547], ["N", 0.5, 0.3333, 0.4547], ["N", 0.6667, 0.6667, 0.4547], ["N", 0.8333, 1.0, 0.4547], ["N", 0.6667, 0.1667, 0.4547], ["N", 0.8333, 0.5, 0.4547], ["N", 0.0, 0.8333, 0.4547], ["N", 1.0, 0.3333, 0.4547], ["Ga", 0.1667, 0.6667, 0.4146], ["Ga", 0.3333, 1.0, 0.4146], ["Ga", 0.1667, 0.1667, 0.4146], ["Ga", 0.3333, 0.5, 0.4146], ["Ga", 0.5, 0.8333, 0.4146], ["Ga", 0.5, 0.3333, 0.4146], ["Ga", 0.6667, 0.6667, 0.4146], ["Ga", 0.8333, 1.0, 0.4146], ["Ga", 0.6667, 0.1667, 0.4146], ["Ga", 0.8333, 0.5, 0.4146], ["Ga", 0.0, 0.8333, 0.4146], ["Ga", 1.0, 0.3333, 0.4146], ["N", 0.0, 0.5, 0.4015], ["N", 0.1667, 0.8333, 0.4015], ["N", 0.0, 0.0, 0.4015], ["N", 0.1667, 0.3333, 0.4015], ["N", 0.3333, 0.6667, 0.4015], ["N", 0.3333, 0.1667, 0.4015], ["N", 0.5, 0.5, 0.4015], ["N", 0.6667, 0.8333, 0.4015], ["N", 0.5, 0.0, 0.4015], ["N", 0.6667, 0.3333, 0.4015], ["N", 0.8333, 0.6667, 0.4015], ["N", 0.8333, 0.1667, 0.4015], ["Ga", 0.0, 0.5, 0.3615], ["Ga", 0.1667, 0.8333, 0.3615], ["Ga", 0.0, 0.0, 0.3615], ["Ga", 0.1667, 0.3333, 0.3615], ["Ga", 0.3333, 0.6667, 0.3615], ["Ga", 0.3333, 0.1667, 0.3615], ["Ga", 0.5, 0.5, 0.3615], ["Ga", 0.6667, 0.8333, 0.3615], ["Ga", 0.5, 0.0, 0.3615], ["Ga", 0.6667, 0.3333, 0.3615], ["Ga", 0.8333, 0.6667, 0.3615], ["Ga", 0.8333, 0.1667, 0.3615], ["N", 0.1667, 0.6667, 0.3484], ["N", 0.3333, 1.0, 0.3484], ["N", 0.1667, 0.1667, 0.3484], ["N", 0.3333, 0.5, 0.3484], ["N", 0.5, 0.8333, 0.3484], ["N", 0.5, 0.3333, 0.3484], ["N", 0.6667, 0.6667, 0.3484], ["N", 0.8333, 1.0, 0.3484], ["N", 0.6667, 0.1667, 0.3484], ["N", 0.8333, 0.5, 0.3484], ["N", 0.0, 0.8333, 0.3484], ["N", 1.0, 0.3333, 0.3484], ["H", 0.3333, 1.0, 0.3275], ["H", 0.1667, 0.1667, 0.3275], ["H", 0.3333, 0.5, 0.3275], ["H", 0.5, 0.8333, 0.3275], ["H", 0.6667, 0.6667, 0.3275], ["H", 0.6667, 0.1667, 0.3275], ["H", 0.8333, 0.5, 0.3275], ["H", 0.0, 0.8333, 0.3275], ["H", 1.0, 0.3333, 0.3275], ["Ga", 0.9974, 0.5018, 0.0016], ["Ga", 0.1689, 0.8323, 0.9987], ["Ga", 0.9992, 0.9974, 0.9993], ["Ga", 0.161, 0.3271, 0.9976], ["Ga", 0.3317, 0.6685, 0.9993], ["Ga", 0.3336, 0.1694, 0.9993], ["Ga", 0.4991, 0.499, 0.0059], ["Ga", 0.665, 0.8327, 0.0001], ["Ga", 0.5023, 0.001, 0.0006], ["Ga", 0.6677, 0.333, 0.9998], ["Ga", 0.8301, 0.6626, 0.9982], ["Ga", 0.8342, 0.1655, 0.0017], ["N", 0.1664, 0.6665, 0.0138], ["N", 0.3356, 0.0034, 0.0124], ["N", 0.1664, 0.166, 0.0128], ["N", 0.3285, 0.4962, 0.0114], ["N", 0.4978, 0.8316, 0.0137], ["N", 0.5016, 0.3339, 0.014], ["N", 0.6651, 0.6675, 0.0135], ["N", 0.8335, 0.9985, 0.0138], ["N", 0.6701, 0.169, 0.0138], ["N", 0.8285, 0.4998, 0.0139], ["N", 0.999, 0.8301, 0.0115], ["N", 0.9995, 0.3342, 0.0129], ["Ga", 0.1669, 0.6674, 0.0531], ["Ga", 0.3335, 0.0004, 0.0524], ["Ga", 0.1666, 0.1666, 0.0525], ["Ga", 0.3306, 0.4994, 0.0528], ["Ga", 0.4997, 0.8332, 0.053], ["Ga", 0.5004, 0.3319, 0.0537], ["Ga", 0.6683, 0.6685, 0.0535], ["Ga", 0.8337, 0.9997, 0.0532], ["Ga", 0.6673, 0.1672, 0.0533], ["Ga", 0.8321, 0.5002, 0.0531], ["Ga", 0.0001, 0.8329, 0.052], ["Ga", 0.0, 0.3336, 0.0529], ["N", 0.0, 0.5, 0.0662], ["N", 0.1667, 0.8333, 0.0662], ["N", 0.0, 0.0, 0.0662], ["N", 0.1667, 0.3333, 0.0662], ["N", 0.3333, 0.6667, 0.0662], ["N", 0.3333, 0.1667, 0.0662], ["N", 0.5, 0.5, 0.0662], ["N", 0.6667, 0.8333, 0.0662], ["N", 0.5, 0.0, 0.0662], ["N", 0.6667, 0.3333, 0.0662], ["N", 0.8333, 0.6667, 0.0662], ["N", 0.8333, 0.1667, 0.0662], ["Ga", 0.0, 0.5, 0.1063], ["Ga", 0.1667, 0.8333, 0.1063], ["Ga", 0.0, 0.0, 0.1063], ["Ga", 0.1667, 0.3333, 0.1063], ["Ga", 0.3333, 0.6667, 0.1063], ["Ga", 0.3333, 0.1667, 0.1063], ["Ga", 0.5, 0.5, 0.1063], ["Ga", 0.6667, 0.8333, 0.1063], ["Ga", 0.5, 0.0, 0.1063], ["Ga", 0.6667, 0.3333, 0.1063], ["Ga", 0.8333, 0.6667, 0.1063], ["Ga", 0.8333, 0.1667, 0.1063], ["N", 0.1667, 0.6667, 0.1194], ["N", 0.3333, 1.0, 0.1194], ["N", 0.1667, 0.1667, 0.1194], ["N", 0.3333, 0.5, 0.1194], ["N", 0.5, 0.8333, 0.1194], ["N", 0.5, 0.3333, 0.1194], ["N", 0.6667, 0.6667, 0.1194], ["N", 0.8333, 1.0, 0.1194], ["N", 0.6667, 0.1667, 0.1194], ["N", 0.8333, 0.5, 0.1194], ["N", 0.0, 0.8333, 0.1194], ["N", 1.0, 0.3333, 0.1194], ["Ga", 0.1667, 0.6667, 0.1594], ["Ga", 0.3333, 1.0, 0.1594], ["Ga", 0.1667, 0.1667, 0.1594], ["Ga", 0.3333, 0.5, 0.1594], ["Ga", 0.5, 0.8333, 0.1594], ["Ga", 0.5, 0.3333, 0.1594], ["Ga", 0.6667, 0.6667, 0.1594], ["Ga", 0.8333, 1.0, 0.1594], ["Ga", 0.6667, 0.1667, 0.1594], ["Ga", 0.8333, 0.5, 0.1594], ["Ga", 0.0, 0.8333, 0.1594], ["Ga", 1.0, 0.3333, 0.1594], ["N", 0.0, 0.5, 0.1725], ["N", 0.1667, 0.8333, 0.1725], ["N", 0.0, 0.0, 0.1725], ["N", 0.1667, 0.3333, 0.1725], ["N", 0.3333, 0.6667, 0.1725], ["N", 0.3333, 0.1667, 0.1725], ["N", 0.5, 0.5, 0.1725], ["N", 0.6667, 0.8333, 0.1725], ["N", 0.5, 0.0, 0.1725], ["N", 0.6667, 0.3333, 0.1725], ["N", 0.8333, 0.6667, 0.1725], ["N", 0.8333, 0.1667, 0.1725], ["Ga", 0.0, 0.5, 0.2125], ["Ga", 0.1667, 0.8333, 0.2125], ["Ga", 0.0, 0.0, 0.2125], ["Ga", 0.1667, 0.3333, 0.2125], ["Ga", 0.3333, 0.6667, 0.2125], ["Ga", 0.3333, 0.1667, 0.2125], ["Ga", 0.5, 0.5, 0.2125], ["Ga", 0.6667, 0.8333, 0.2125], ["Ga", 0.5, 0.0, 0.2125], ["Ga", 0.6667, 0.3333, 0.2125], ["Ga", 0.8333, 0.6667, 0.2125], ["Ga", 0.8333, 0.1667, 0.2125], ["N", 0.1667, 0.6667, 0.2256], ["N", 0.3333, 1.0, 0.2256], ["N", 0.1667, 0.1667, 0.2256], ["N", 0.3333, 0.5, 0.2256], ["N", 0.5, 0.8333, 0.2256], ["N", 0.5, 0.3333, 0.2256], ["N", 0.6667, 0.6667, 0.2256], ["N", 0.8333, 1.0, 0.2256], ["N", 0.6667, 0.1667, 0.2256], ["N", 0.8333, 0.5, 0.2256], ["N", 0.0, 0.8333, 0.2256], ["N", 1.0, 0.3333, 0.2256], ["H", 0.3333, 1.0, 0.2465], ["H", 0.1667, 0.1667, 0.2465], ["H", 0.3333, 0.5, 0.2465], ["H", 0.5, 0.8333, 0.2465], ["H", 0.6667, 0.6667, 0.2465], ["H", 0.6667, 0.1667, 0.2465], ["H", 0.8333, 0.5, 0.2465], ["H", 0.0, 0.8333, 0.2465], ["H", 1.0, 0.3333, 0.2465], ["O", 0.875, 0.1847, 0.611], ["O", 0.7187, 0.4793, 0.8439], ["O", 0.9891, 0.5238, 0.6115], ["Ge", 0.7842, 0.5909, 0.6607], ["O", 0.9025, 0.0914, 0.8118], ["O", 0.6726, 0.4374, 0.6443], ["O", 0.7451, 0.4221, 0.7824], ["O", 0.1013, 0.64, 0.7074], ["Si", 0.9222, 0.0993, 0.8857], ["O", 0.9661, 0.7583, 0.73], ["O", 0.674, 0.0073, 0.9193], ["O", 0.4611, 0.2705, 0.7172], ["Ge", 0.3821, 0.2245, 0.75], ["O", 0.9837, 0.1314, 0.9161], ["Si", 0.7338, 0.5635, 0.7791], ["O", 0.2357, 0.9541, 0.8558], ["O", 0.7647, 0.5472, 0.6956], ["O", 0.664, 0.8566, 0.9632], ["O", 0.6859, 0.5679, 0.7483], ["O", 0.9451, 0.461, 0.8692], ["O", 0.4717, 0.1536, 0.7657], ["O", 0.6547, 0.3249, 0.9624], ["O", 0.3549, 0.2345, 0.6107], ["O", 0.8508, 0.1902, 0.8771], ["O", 0.324, 0.1499, 0.813], ["Si", 0.6856, 0.7818, 0.8816], ["O", 0.9622, 0.6614, 0.6545], ["Ge", 0.4062, 0.901, 0.7299], ["O", 0.5524, 0.0219, 0.9646], ["O", 0.2068, 0.514, 0.6757], ["O", 0.9702, 0.5333, 0.9667], ["Ge", 0.8118, 0.9467, 0.7034], ["O", 0.8481, 0.5665, 0.9159], ["O", 0.8343, 0.1317, 0.9613], ["O", 0.4828, 0.7361, 0.6516], ["O", 0.9769, 0.7372, 0.8544], ["O", 0.5131, 0.1954, 0.6651], ["Si", 0.0928, 0.7255, 0.7334], ["Ge", 0.379, 0.789, 0.6316], ["O", 0.1874, 0.3372, 0.6104], ["Ge", 0.3427, 0.3118, 0.8074], ["O", 0.0295, 0.2359, 0.6565], ["O", 0.4859, 0.9146, 0.7617], ["Ge", 0.0283, 0.6766, 0.7929], ["O", 0.9465, 0.3523, 0.7915], ["O", 0.6904, 0.1589, 0.7916], ["O", 0.6234, 0.2431, 0.6112], ["Si", 0.6727, 0.9973, 0.9525], ["O", 0.4745, 0.2207, 0.8599], ["Ge", 0.9656, 0.5257, 0.9321], ["O", 0.1305, 0.6382, 0.9193], ["O", 0.4486, 0.9939, 0.8176], ["Si", 0.3434, 0.3606, 0.6227], ["O", 0.7712, 0.0092, 0.6732], ["Ge", 0.6096, 0.5456, 0.835], ["O", 0.389, 0.7562, 0.7117], ["O", 0.468, 0.9481, 0.6148], ["Si", 0.5377, 0.1857, 0.8873], ["Ge", 0.5054, 0.2913, 0.9442], ["O", 0.8063, 0.2833, 0.7457], ["O", 0.2654, 0.0687, 0.6888], ["Si", 0.0292, 0.1038, 0.8312], ["O", 0.4801, 0.5151, 0.6133], ["Ge", 0.9967, 0.2286, 0.7889], ["O", 0.3257, 0.3585, 0.6554], ["Ge", 0.3843, 0.078, 0.8387], ["O", 0.6635, 0.697, 0.8527], ["Ge", 0.1954, 0.3561, 0.6756], ["O", 0.4619, 0.1802, 0.9154], ["O", 0.6981, 0.3029, 0.889], ["Si", 0.9939, 0.6668, 0.6214], ["Ge", 0.5891, 0.6924, 0.6328], ["O", 0.7742, 0.2716, 0.6572], ["Ge", 0.9004, 0.5572, 0.8485], ["O", 0.5522, 0.4579, 0.9306], ["O", 0.5424, 0.7897, 0.8828], ["O", 0.856, 0.67, 0.6096], ["O", 0.1937, 0.2776, 0.7058], ["O", 0.1382, 0.8026, 0.6116], ["Ge", 0.7245, 0.5999, 0.9314], ["O", 0.0362, 0.966, 0.8274], ["O", 0.7819, 0.6711, 0.963], ["Si", 0.8532, 0.3269, 0.8891], ["O", 0.9342, 0.268, 0.7026], ["Ge", 0.8553, 0.1914, 0.6712], ["O", 0.5184, 0.0355, 0.8772], ["O", 0.7026, 0.6908, 0.6572], ["O", 0.9971, 0.0181, 0.9624], ["O", 0.9876, 0.9938, 0.6998], ["O", 0.3086, 0.6477, 0.6094], ["Si", 0.7934, 0.3092, 0.7782], ["Ge", 0.2566, 0.751, 0.9429], ["Si", 0.6409, 0.2788, 0.6432], ["O", 0.7222, 0.774, 0.7125], ["O", 0.2744, 0.7849, 0.6597], ["O", 0.0491, 0.1539, 0.8621], ["O", 0.7754, 0.0355, 0.7291], ["Ge", 0.5199, 0.9136, 0.9002], ["O", 0.3717, 0.8627, 0.918], ["Ge", 0.7888, 0.6643, 0.721], ["O", 0.3255, 0.6678, 0.9622], ["Si", 0.4351, 0.148, 0.6942], ["O", 0.2028, 0.1073, 0.7443], ["O", 0.0269, 0.0344, 0.6118], ["Si", 0.9916, 0.1479, 0.9494], ["Si", 0.0973, 0.8672, 0.8376], ["O", 0.0748, 0.6369, 0.7616], ["O", 0.6225, 0.5679, 0.7994], ["O", 0.6779, 0.8186, 0.609], ["O", 0.3545, 0.2235, 0.9635], ["Ge", 0.0211, 0.1804, 0.6206], ["O", 0.8838, 0.6972, 0.7864], ["O", 0.9815, 0.5512, 0.8181], ["Si", 0.8801, 0.2023, 0.7329], ["O", 0.8214, 0.9374, 0.8773], ["O", 0.7118, 0.7122, 0.9075], ["Ge", 0.2495, 0.679, 0.6879], ["O", 0.4241, 0.4304, 0.8338], ["O", 0.1494, 0.2498, 0.8099], ["Ge", 0.1581, 0.1028, 0.7098], ["O", 0.2376, 0.8736, 0.7361], ["O", 0.3832, 0.3511, 0.7726], ["O", 0.1494, 0.8289, 0.8091], ["O", 0.1079, 0.2963, 0.9613], ["O", 0.1997, 0.8446, 0.9622], ["O", 0.9198, 0.3593, 0.9192], ["O", 0.4857, 0.0464, 0.7084], ["Ge", 0.5135, 0.0473, 0.7848], ["O", 0.0039, 0.2113, 0.7535]]}, "definitions": "The barrier for holes is the channel's valence edge less the insulator's, and that for electrons is the insulator's conduction edge less the channel's. By our own rule, the glass's valence edge passes over one filled level for every 20 anions, which in oxides usually puts it 0.2 to 0.7 eV under the highest, and with nitrogen can put it further. Its conduction edge passes over up to as many empty levels that are spread over fewer than ten atoms.", "run_times": ["r²SCAN and HSE06 on the channel's crystal (4 atoms): 11 s on 16 vCPUs (Intel Xeon).", "melt, quench and vibrations of the glass with PET-MAD, 6 runs (114 atoms): 2,387 to 2,602 s each on 4 vCPUs (AMD EPYC).", "r²SCAN relaxation of the glass in the DFT code, 6 runs (114 atoms): 89 to 183 s each on 16 vCPUs (AMD EPYC).", "levels of the glass in the DFT code, once with HSE06 and twice with dielectric-dependent PBE0, 6 runs (114 atoms): 333 to 648 s each on 16 vCPUs (AMD EPYC, Intel Xeon).", "melt and quench of the insulator on the channel with PET-MAD, 10 runs (297 atoms): 989 to 3,298 s each on 16 vCPUs (AMD EPYC, Intel Xeon).", "r²SCAN relaxation of the stack in the DFT code, 10 runs (387 atoms): 531 to 1,775 s each on 16 vCPUs (AMD EPYC, Intel Xeon)."]}